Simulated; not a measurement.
{"formula": "MnSi", "space_group": "P2_13", "property": "dilute substitutional solute", "of": {"solute": "Sb"}, "method": {"name": "r²SCAN supercell, relaxed in a fixed cell and corrected for its strain", "program": "dft", "known_error": "In pure non-magnetic metals, plain r²SCAN missed 22 measured heats of solution by 0.13 eV on average and up to 0.5, 32 changes of volume by 0.6 Å³ and up to 3.8, with transition metals' the worst, and 18 bindings with a vacancy by 0.07 eV and up to 0.2, and all three heats at saturation were 0.3 to 0.7 eV too high; no compound was checked; no magnet was checked in this functional."}, "notes": ["One atom of Sb took the place of one of Si or Mn in a ferromagnetic supercell of 72 atoms that repeats every 10.2 Å, and the atoms were relaxed in the fixed cell. Each of two unlike sites was calculated.", "The remaining notes are on the crystal's structure and ground state.", "r²SCAN can give a metal moments that are too large, or that the real one lacks, and can choose the wrong order."], "structure": {"cell": {"a": 4.557}, "sites": [["Mn", "4a", 0.1109, 0.1109, 0.1109], ["Si", "4a", 0.4047, 0.4047, 0.4047]], "relaxed_in": "r²SCAN", "starting_structure": "a measured one from the Crystallography Open Database"}, "values": {"replaces": "Si", "heat_of_solution_from_its_element_eV": 1.99, "chemical_potential_of_the_replaced_atom_for_that_heat_from_its_element_eV": -0.14, "heat_of_solution_at_saturation_eV": 1.99, "change_of_volume_Å3_per_solute_atom": 9.3}, "ground_state": {"method": "r²SCAN", "program": "dft", "energy_above_hull_meV_per_atom": 0, "magnetic_order": "ferromagnetic"}, "notes_on_the_results": {"notes": ["Its heat of solution on Si is 1.99 eV, counted from rhombohedral Sb (space group R-3m). That is for the growth of the host that favours the solute most, with a chemical potential, counted from the element at 0 K, of −0.14 eV for Si, in equilibrium with solid Mn₅Si₃ from the Materials Project. The heat would be 4.01 eV on Mn, in the growth that favours each. So those differences needn't be site preferences. The Sb prefers the site of Si to that of Mn by 2.10 eV where the host is grown poorest in Si, and the site of Si to that of Mn by 1.93 eV where it is poorest in Mn. None of the compounds of Sb that were calculated would form first in that growth, so the heat at saturation is the same. The higher the heat at saturation, the less dissolves.", "With the Sb on Si, relaxing moves the nearest atoms: 7 Mn by 0.09 Å outwards on average. The Sb stays on the site, and as nearest neighbours has 7 Mn at 2.45 to 2.60 Å and 6 Si at 2.89 Å. By the cell's stress and the host's bulk modulus, each atom of Sb would swell the crystal by 9.3 Å³, or 79% of a mean atom's volume. For the fixed cell's strain, 0.04 eV has been taken off its energy there. For a large misfit, larger cells changed the heats by up to 0.2 eV in our three tests, and may change them by more. The Sb has next to no moment. It changes the crystal's net moment by −0.79 μB.", "On Mn the Sb would change the volume by +7.4 Å³, and has 7 Si at 2.61 to 2.73 Å and 6 Mn at 2.68 to 2.84 Å.", "No site between the atoms was calculated. Each cell was relaxed again after the Sb had been pushed 0.3 Å off its place, so that no symmetry could hold it. That gained no more than 0.02 eV. A lower form may still have been missed. Zero-point motion and the entropy of vibrations are left out."]}, "run_times": {"this_property": ["Choice of a supercell: 3 s on 16 vCPUs (AMD EPYC).", "r²SCAN single point, 3 runs (8 atoms, 1,458 k-points, spin-polarised): 27 to 28 s each on 4 vCPUs (AMD EPYC), summing to 83 s.", "r²SCAN single point, 2 runs (72 atoms, 162 k-points, spin-polarised): 6.9 to 7.0 min each on 32 vCPUs (AMD EPYC).", "r²SCAN relaxation in a fixed cell, 6 runs (72 atoms, 3×3×3 k-mesh, spin-polarised): from 4.2 min (4 steps) to 5.7 min (6 steps) on 16 vCPUs (AMD EPYC), summing to 28 min.", "Together these used 15 vCPU-hours.", "Its runs, timed or not, include those on the perfect crystal, but not any shared ones behind its elements' energies and its competing phases."]}}